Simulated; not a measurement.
{"formula": "C6H4BrCu2N5", "space_group": "Cc", "property": "effective masses", "method": {"name": "r²SCAN+rVV10 without spin–orbit coupling or phonons, as the bare bands' conductivity masses, averaged over each edge's carriers at 300 K", "program": "The DFT code and BoltzTraP2 26.3.1"}, "notes": ["A carrier's mass is the harmonic mean over directions.", "The distance to the next band is the least at one k-point, among the states within 0.1 eV of the edge.", "Coordinates of k are in the reciprocal axes of the conventional cell.", "The remaining notes are on the crystal's structure and ground state.", "r²SCAN binds monovalent Cu in halides too weakly against divalent Cu and the metal, by 0.3 to 0.5 eV for each Cu atom in our tests against measurement. So it makes the real CuCl, CuBr and CuI unstable, and halides with less Cu too stable.", "r²SCAN+rVV10 puts Cu's and Ag's filled d levels too high, so such a compound's gap is typically 0.6 to 1.1 eV too narrow, and can close."], "caution": "Some of these results are doubtful; see the notes after them.", "values": {"electron_mass_mₑ": 5.3, "electron_masses_by_direction_mₑ": {"along a": 2.3, "along b": 10, "normal to the ab plane": 32}, "electron_density_of_states_mass_mₑ": 8.1, "effective_density_of_conduction_states_at_300_K_per_cm3": 5.7e+20, "conduction_bottom_at": "zone-boundary point k = (0.5, 0.5, 0)", "distance_to_the_next_conduction_band_eV": 0.0, "hole_mass_mₑ": 5.2, "hole_masses_by_direction_mₑ": {"along c": 2.2, "along b": 9.4, "normal to the bc plane": 38}, "hole_density_of_states_mass_mₑ": 5.8, "effective_density_of_valence_states_at_300_K_per_cm3": 3.5e+20, "valence_top_at": "zone-boundary point k = (1, 0, 0)", "distance_to_the_next_valence_band_eV": 0.0}, "structure": {"cell": {"a": 19.565, "b": 3.679, "c": 11.498, "beta": 103.43}, "sites": [["Cu", "4a", 0, 0.03, 0], ["Cu", "4a", 0.0977, 0.1493, 0.8151], ["C", "4a", 0.2143, 0.0437, 0.7173], ["C", "4a", 0.2446, 0.3288, 0.9006], ["C", "4a", 0.2809, 0.0932, 0.6996], ["C", "4a", 0.3131, 0.3812, 0.8909], ["C", "4a", 0.3318, 0.2717, 0.7863], ["C", "4a", 0.3985, 0.3556, 0.7577], ["N", "4a", 0.1949, 0.1678, 0.8152], ["N", "4a", 0.4055, 0.325, 0.645], ["N", "4a", 0.4576, 0.4885, 0.8289], ["N", "4a", 0.4693, 0.4424, 0.646], ["N", "4a", 0.5017, 0.4612, 0.2565], ["H", "4a", 0.1743, 0.0954, 0.1516], ["H", "4a", 0.227, 0.4283, 0.9776], ["H", "4a", 0.2936, -0.0025, 0.6181], ["H", "4a", 0.3497, 0.5197, 0.9624], ["Br", "4a", 0.0906, 0.4694, 0.5059]], "relaxed_in": "r²SCAN+rVV10", "starting_structure": "a measured one from the Crystallography Open Database"}, "ground_state": {"method": "r²SCAN+rVV10", "program": "dft", "energy_above_hull_meV_per_atom": 268, "magnetic_order": "none"}, "notes_on_the_results": {"notes": ["The gap of these bands, 1.34 eV, is well under HSE06's with spin–orbit coupling, 2.39, so their edges may be other states than the real ones, or have other shapes."], "on_the_method": {"known_error": "We have no test on bands as narrow as its electrons' and holes', whose masses depend strongly on the functional, and whose real carriers often hop as small polarons."}}, "run_times": {"this_property": ["r²SCAN+rVV10 single point with band energies, 6 runs (36 atoms, 24 k-points): from 11 s (bands at 21 k-points) to 81 s (bands at 320 k-points) on 16 vCPUs (AMD EPYC), summing to 4.8 min.", "BoltzTraP2, band interpolation and Boltzmann transport (36 atoms, 8 bands, 588 irreducible k-points): 21 s on 4 vCPUs (Intel Xeon).", "Together these used 79 vCPU-minutes."]}}